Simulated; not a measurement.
{"formula": "C7H4AgNO5", "space_group": "P2_1/c", "property": "effective masses", "method": {"name": "r²SCAN+rVV10 without spin–orbit coupling or phonons, as the bare bands' conductivity masses, averaged over each edge's carriers at 300 K", "program": "The DFT code and BoltzTraP2 26.3.1", "known_error": "We have no test on bands as narrow as its holes', whose masses depend strongly on the functional, and whose real carriers often hop as small polarons, while in our tests the electrons' masses of 12 semiconductors were 8% off HSE06's."}, "notes": ["A carrier's mass is the harmonic mean over directions.", "The distance to the next band is the least at one k-point, among the states within 0.1 eV of the edge.", "Values are capped at 50 mₑ. A heavier mass is only rough, and the interpolation's noise can make it far too light.", "Coordinates of k are in the reciprocal axes of the conventional cell.", "The remaining notes are on the crystal's structure and ground state.", "r²SCAN+rVV10 puts Cu's and Ag's filled d levels too high, so such a compound's gap is typically 0.6 to 1.1 eV too narrow, and can close."], "caution": "The crystal's structure or ground state is in some doubt; see the notes after the results.", "values": {"electron_mass_mₑ": 2.2, "electron_masses_by_direction_mₑ": {"at 2° from the normal to the ab plane": 1.4, "along b": 2.3, "at 2° from a": 4.3}, "electron_mass_within_layers_mₑ": 2.1, "electron_density_of_states_mass_mₑ": 2.1, "effective_density_of_conduction_states_at_300_K_per_cm3": 7.4e+19, "conduction_bottom_at": "zone-boundary point k = (0.5, 0, 0)", "distance_to_the_next_conduction_band_eV": 0.0, "hole_mass_mₑ": 4.2, "hole_masses_by_direction_mₑ": {"along a": 1.5, "normal to the ab plane": 26, "along b": "over 50"}, "hole_mass_within_layers_mₑ": 2.9, "hole_density_of_states_mass_mₑ": 6.6, "effective_density_of_valence_states_at_300_K_per_cm3": 4.2e+20, "valence_top_at": "zone-boundary point k = (0, 0, 0.5)", "distance_to_the_next_valence_band_eV": 0.0}, "structure": {"cell": {"a": 3.467, "b": 31.177, "c": 7.342, "beta": 114.22}, "sites": [["Ag", "4e", 0.1764, 0.0267, 0.3895], ["C", "4e", 0.0646, 0.6469, 0.6554], ["C", "4e", 0.054, 0.1041, 0.8944], ["C", "4e", 0.1611, 0.569, 0.7475], ["C", "4e", 0.132, 0.1797, 0.977], ["C", "4e", 0.4205, 0.6271, 0.2824], ["C", "4e", 0.3815, 0.0947, 0.082], ["C", "4e", 0.4486, 0.1688, 0.161], ["O", "4e", -0.018, 0.1936, 0.4523], ["O", "4e", -0.0107, 0.031, 0.8043], ["O", "4e", 0.4903, 0.739, 0.2325], ["O", "4e", 0.4728, 0.5777, 0.9064], ["O", "4e", 0.4899, 0.5537, 0.3653], ["N", "4e", 0.3373, 0.7031, 0.1955], ["H", "4e", 0.0432, 0.2129, 0.9396], ["H", "4e", 0.1707, 0.6201, 0.1378], ["H", "4e", 0.3152, 0.654, 0.7997], ["H", "4e", 0.3313, 0.036, 0.0128]], "relaxed_in": "r²SCAN+rVV10", "starting_structure": "a measured one from the Crystallography Open Database"}, "ground_state": {"method": "r²SCAN+rVV10", "program": "dft", "energy_above_hull_meV_per_atom": 382, "magnetic_order": "none"}, "notes_on_the_results": {"notes": ["Holes, whose edge lies at the zone-boundary point k = (0, 0, 0.5): 1.51 mₑ along a, 25.6 normal to the ab plane and 150 along b, with a harmonic mean of 4.25. Within the layers the mass runs from 1.51 mₑ along a to 25.6 normal to the ab plane, with a harmonic mean of 2.86. Their density-of-states mass, with all bands and valleys, is 6.60 mₑ. Two bands meet at the edge, to within 5 meV.", "The remaining notes are on the crystal's structure and ground state.", "The crystal's relaxation moved far from the starting structure.", "Its volume ends 6% smaller than in the measured structure from which it began. The calculation leaves out thermal and zero-point expansion."]}, "run_times": {"this_property": ["r²SCAN+rVV10 single point with band energies, 7 runs (72 atoms, 21 k-points): from 11 s (bands at 1 k-point) to 1.7 min (bands at 203 k-points) on 16 vCPUs (AMD EPYC), summing to 7.0 min.", "BoltzTraP2, band interpolation and Boltzmann transport (72 atoms, 10 bands, 414 irreducible k-points): 12 s on 4 vCPUs (AMD EPYC).", "Together these used 1.9 vCPU-hours."]}}